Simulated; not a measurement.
{"material": "amorphous Zr₀.₇Si₀.₃O₂ on SiGe", "family": "amorphous insulators on silicon, germanium and other cubic channels", "design": {"channel": "SiGe", "host": "Zr", "guest": "Si", "share": 0.3, "nitrogen": 0}, "what": "one cell of amorphous Zr₀.₇Si₀.₃O₂", "formula": "Zr24O68Si10", "method": "Quenched from the melt with the learned potential PET-MAD, which also gave the vibrations, and relaxed with its cell in r²SCAN (our DFT code). The gap with vibrations is from one snapshot, so its difference from the gap at rest is noisy. A gap is at Γ. It passes over one filled level for every 20 anions, and up to as many empty ones that are spread over fewer than ten atoms. The optical permittivity is from r²SCAN in VASP.", "check_against_measurements": {"summary": "This method failed its check, against internal photoemission from one group on 12 channels and photoemission from seven groups on silicon. Between channels, a change in the insulator's conduction edge over the channel's valence edge was 0.68 eV off (root mean square), where 0.5 was allowed and predicting no change gives 0.70. A change of insulator was 0.69 eV off for electrons, against 0.64, and 0.87 for holes, against 0.92. Without silica, both were about twice as far off as predicting no change. Against internal photoemission, the conduction edges of insulators other than silica lay 0.5 eV too low on silicon, on average, and 0.5 eV too high on germanium. Barriers for holes were 0.7 eV too high on average, and Al₂O₃'s and HfO₂'s on silicon 0.9 to 2.3 eV too high. Nine of the alloy channels weren't compared, SiGe among them. The channel's gap, which the barrier for electrons subtracts, is unchecked, as are the density, the permittivity and the bonds.", "properties": {}}, "caveats": ["By our own rule, a cell is partly crystallised if its cations' strongest Bragg peak is over half a perfect crystal's. Glassy ones have 0.15 to 0.4 of it, and some lie between.", "The hybrid's gaps of these glasses can miss those of real films by about 2 eV either way. Silica's is 9.9 eV against a measured 8.9 (Afanas'ev and Stesmans, 2000)."], "quench_ps": 13.8, "partly_crystallised": false, "density_g_cm3": 4.218, "optical_permittivity_zz": 3.598, "gap_ev": {"r2scan": 4.228, "hse06": 5.345, "dielectric_dependent_pbe0": 6.385, "dielectric_dependent_pbe0_with_vibrations": 6.369}, "cations": {"Si": {"anions_around": 4.0, "median_bond_angstrom": 1.633}, "Zr": {"anions_around": 6.292, "median_bond_angstrom": 2.112}}, "largest_force_left_ev_angstrom": 0.039, "structure_from_learned_potential": {"lattice_angstrom": [[11.234, 0.0, 0.0], [0.0, 11.234, 0.0], [0.0, 0.0, 11.234]], "sites_fractional": [["O", 0.2694, 0.446, 0.6429], ["O", 0.2749, 0.3009, 0.8338], ["O", 0.913, 0.1806, 0.198], ["O", 0.1644, 0.682, 0.8072], ["Zr", 0.4556, 0.8303, 0.8505], ["O", 0.4506, 0.4542, 0.8029], ["O", 0.6818, 0.9672, 0.0748], ["O", 0.5664, 0.9127, 0.7071], ["O", 0.5829, 0.6986, 0.8287], ["Zr", 0.0085, 0.6165, 0.7687], ["Si", 0.927, 0.4716, 0.2032], ["Si", 0.3513, 0.3727, 0.7298], ["O", 0.3722, 0.8184, 0.6727], ["O", 0.8934, 0.0804, 0.9936], ["Si", 0.0163, 0.7717, 0.4921], ["O", 0.5109, 0.2194, 0.4227], ["O", 0.6192, 0.1497, 0.711], ["Si", 0.5586, 0.2341, 0.2853], ["Zr", 0.9562, 0.9732, 0.8574], ["O", 0.8914, 0.7021, 0.4889], ["O", 0.9746, 0.386, 0.0952], ["O", 0.4165, 0.8164, 0.0313], ["O", 0.1109, 0.1254, 0.9113], ["O", 0.0048, 0.1048, 0.3909], ["Zr", 0.3385, 0.1231, 0.4718], ["O", 0.8186, 0.5355, 0.1281], ["Zr", 0.5008, 0.9686, 0.1019], ["Zr", 0.194, 0.6215, 0.2878], ["O", 0.8124, 0.9858, 0.2735], ["O", 0.7499, 0.1754, 0.5169], ["O", 0.7994, 0.7604, 0.0209], ["O", 0.1606, 0.2037, 0.1383], ["O", 0.0877, 0.7737, 0.3672], ["O", 0.7043, 0.6612, 0.6065], ["Zr", 0.6074, 0.2806, 0.5773], ["Si", 0.2294, 0.0902, 0.1858], ["O", 0.5045, 0.2634, 0.9289], ["Si", 0.7526, 0.746, 0.4986], ["Zr", 0.7539, 0.1358, 0.1238], ["Zr", 0.503, 0.7205, 0.3364], ["Zr", 0.4714, 0.1372, 0.8122], ["O", 0.1445, 0.5154, 0.4231], ["Zr", 0.9941, 0.9401, 0.309], ["O", 0.2752, 0.8705, 0.8699], ["O", 0.7546, 0.2842, 0.0336], ["Zr", 0.9881, 0.7017, 0.0695], ["Zr", 0.2242, 0.867, 0.0408], ["Zr", 0.1943, 0.8296, 0.7104], ["Zr", 0.8249, 0.4419, 0.9689], ["O", 0.6467, 0.4565, 0.9034], ["O", 0.9305, 0.7813, 0.7914], ["O", 0.7037, 0.2453, 0.2863], ["O", 0.3315, 0.7283, 0.3265], ["O", 0.3118, 0.1036, 0.3014], ["O", 0.4609, 0.0016, 0.5275], ["O", 0.4555, 0.4709, 0.0421], ["O", 0.5518, 0.1236, 0.1901], ["O", 0.7057, 0.738, 0.3595], ["O", 0.8062, 0.5787, 0.8091], ["O", 0.7473, 0.8847, 0.5426], ["O", 0.778, 0.9397, 0.8116], ["O", 0.9228, 0.8027, 0.208], ["Zr", 0.9091, 0.298, 0.7041], ["Si", 0.5143, 0.4075, 0.9304], ["O", 0.972, 0.2784, 0.5288], ["Zr", 0.737, 0.0222, 0.6506], ["O", 0.1054, 0.2184, 0.7012], ["O", 0.9873, 0.9158, 0.4981], ["O", 0.7447, 0.3677, 0.6883], ["O", 0.5558, 0.8521, 0.2273], ["O", 0.0806, 0.9673, 0.7237], ["O", 0.9362, 0.3193, 0.8795], ["O", 0.0486, 0.865, 0.9813], ["O", 0.5249, 0.5686, 0.2497], ["O", 0.9826, 0.5733, 0.9444], ["O", 0.5069, 0.994, 0.9158], ["O", 0.9027, 0.401, 0.3245], ["O", 0.2183, 0.0033, 0.5351], ["O", 0.0235, 0.5787, 0.2122], ["O", 0.204, 0.2362, 0.4953], ["Si", 0.4392, 0.4715, 0.1869], ["Zr", 0.7465, 0.8408, 0.1964], ["O", 0.1361, 0.9754, 0.1963], ["O", 0.5206, 0.7721, 0.506], ["O", 0.8971, 0.1046, 0.699], ["O", 0.5675, 0.4509, 0.5778], ["Zr", 0.6439, 0.5333, 0.7158], ["O", 0.3196, 0.0271, 0.0876], ["Zr", 0.0668, 0.0895, 0.565], ["Zr", 0.8713, 0.2317, 0.375], ["Zr", 0.76, 0.7572, 0.8507], ["Si", 0.4823, 0.8771, 0.5928], ["O", 0.3033, 0.0874, 0.7713], ["O", 0.0897, 0.7203, 0.6033], ["O", 0.1689, 0.7193, 0.1184], ["O", 0.4294, 0.2651, 0.6623], ["Si", 0.1957, 0.178, 0.8071], ["O", 0.0076, 0.4578, 0.6738], ["O", 0.3028, 0.4982, 0.2178], ["Zr", 0.1283, 0.3959, 0.5427], ["Zr", 0.0079, 0.2185, 0.0412], ["O", 0.4838, 0.3412, 0.2298]]}, "structure_after_r2scan": {"lattice_angstrom": [[11.313, 0.057, 0.145], [0.057, 11.008, 0.113], [0.145, 0.113, 11.251]], "sites_fractional": [["O", 0.2695, 0.4514, 0.6422], ["O", 0.2701, 0.3056, 0.8355], ["O", 0.9133, 0.1746, 0.2009], ["O", 0.1693, 0.6834, 0.8009], ["Zr", 0.4547, 0.8265, 0.8493], ["O", 0.4447, 0.4639, 0.8092], ["O", 0.6812, 0.9655, 0.0729], ["O", 0.5696, 0.9085, 0.7019], ["O", 0.5859, 0.6963, 0.832], ["Zr", 0.0152, 0.6194, 0.7694], ["Si", 0.9257, 0.4757, 0.2045], ["Si", 0.3502, 0.3821, 0.7343], ["O", 0.3787, 0.811, 0.6736], ["O", 0.8935, 0.079, 0.9966], ["Si", 0.0182, 0.777, 0.4903], ["O", 0.5066, 0.2172, 0.4274], ["O", 0.6133, 0.1468, 0.7074], ["Si", 0.5569, 0.2273, 0.289], ["Zr", 0.9525, 0.9737, 0.8564], ["O", 0.8965, 0.7041, 0.4827], ["O", 0.968, 0.3861, 0.097], ["O", 0.4105, 0.8154, 0.0299], ["O", 0.1133, 0.124, 0.913], ["O", 0.008, 0.1102, 0.3903], ["Zr", 0.3365, 0.1105, 0.4688], ["O", 0.8204, 0.5453, 0.1311], ["Zr", 0.5014, 0.9635, 0.1003], ["Zr", 0.1957, 0.6261, 0.287], ["O", 0.806, 0.983, 0.2724], ["O", 0.7492, 0.1753, 0.5163], ["O", 0.8035, 0.7624, 0.0184], ["O", 0.1612, 0.2139, 0.1359], ["O", 0.0889, 0.7835, 0.3631], ["O", 0.7166, 0.6628, 0.6121], ["Zr", 0.6045, 0.2848, 0.576], ["Si", 0.2282, 0.0953, 0.1816], ["O", 0.4977, 0.2645, 0.9325], ["Si", 0.7572, 0.7453, 0.4961], ["Zr", 0.753, 0.1312, 0.129], ["Zr", 0.506, 0.709, 0.3411], ["Zr", 0.468, 0.1409, 0.8141], ["O", 0.1413, 0.5195, 0.4244], ["Zr", 0.9889, 0.9474, 0.3035], ["O", 0.2759, 0.8743, 0.8635], ["O", 0.7515, 0.2856, 0.0409], ["Zr", 0.9919, 0.7027, 0.0683], ["Zr", 0.2236, 0.8739, 0.0346], ["Zr", 0.2003, 0.8366, 0.7022], ["Zr", 0.8227, 0.4449, 0.973], ["O", 0.6445, 0.4536, 0.9027], ["O", 0.93, 0.7835, 0.7897], ["O", 0.7004, 0.2444, 0.2889], ["O", 0.3359, 0.7249, 0.3321], ["O", 0.3029, 0.0979, 0.301], ["O", 0.4622, 0.9874, 0.5153], ["O", 0.456, 0.4773, 0.0459], ["O", 0.5534, 0.1106, 0.2015], ["O", 0.7086, 0.7315, 0.36], ["O", 0.8081, 0.5756, 0.8151], ["O", 0.7457, 0.8872, 0.5348], ["O", 0.7763, 0.9422, 0.8103], ["O", 0.9245, 0.8047, 0.2051], ["Zr", 0.9082, 0.3013, 0.7061], ["Si", 0.511, 0.4111, 0.9328], ["O", 0.9729, 0.2802, 0.5298], ["Zr", 0.7366, 0.0217, 0.6477], ["O", 0.1038, 0.2231, 0.7025], ["O", 0.9833, 0.9219, 0.4978], ["O", 0.7426, 0.3654, 0.6861], ["O", 0.5566, 0.8362, 0.2191], ["O", 0.0806, 0.9714, 0.7249], ["O", 0.9318, 0.3201, 0.8821], ["O", 0.0496, 0.8642, 0.9758], ["O", 0.5261, 0.5541, 0.2581], ["O", 0.986, 0.5741, 0.9441], ["O", 0.5077, 0.9911, 0.9132], ["O", 0.8959, 0.4055, 0.3272], ["O", 0.2175, 0.9909, 0.541], ["O", 0.0278, 0.577, 0.2108], ["O", 0.2062, 0.2302, 0.4993], ["Si", 0.4377, 0.466, 0.1901], ["Zr", 0.7475, 0.8337, 0.1938], ["O", 0.1305, 0.9826, 0.1862], ["O", 0.5275, 0.7543, 0.5111], ["O", 0.8966, 0.1069, 0.6974], ["O", 0.5695, 0.4588, 0.5794], ["Zr", 0.6471, 0.5338, 0.7178], ["O", 0.322, 0.0326, 0.0847], ["Zr", 0.0656, 0.0909, 0.566], ["Zr", 0.87, 0.2334, 0.3772], ["Zr", 0.7602, 0.7567, 0.8511], ["Si", 0.4894, 0.8665, 0.5908], ["O", 0.3039, 0.0921, 0.7644], ["O", 0.0915, 0.7269, 0.6009], ["O", 0.1715, 0.724, 0.1175], ["O", 0.4343, 0.2763, 0.6708], ["Si", 0.1946, 0.1811, 0.8058], ["O", 0.0088, 0.4602, 0.6738], ["O", 0.3022, 0.4966, 0.2217], ["Zr", 0.131, 0.3957, 0.5454], ["Zr", 0.0074, 0.2177, 0.0427], ["O", 0.4768, 0.3285, 0.2254]]}, "run_times": ["r²SCAN and HSE06 on the channel's crystal in our DFT code (8 atoms): 40 s on 16 vCPUs (AMD EPYC).", "melt, quench and vibrations of the glass with PET-MAD, 6 runs (102 atoms): 1,764 to 1,959 s each on 4 vCPUs (AMD EPYC).", "r²SCAN relaxation of the glass in our DFT code, 6 runs (102 atoms): 129 to 312 s each on 16 vCPUs (AMD EPYC, Intel Xeon).", "levels of the glass in our DFT code, once with HSE06 and twice with dielectric-dependent PBE0, 6 runs (102 atoms): 191 to 314 s each on 16 vCPUs (AMD EPYC, Intel Xeon).", "melt and quench of the insulator on the channel with PET-MAD, 10 runs (224 atoms): 493 to 1,827 s each on 16 vCPUs (AMD EPYC, Intel Xeon).", "r²SCAN relaxation of the stack in our DFT code, 10 runs (224 atoms): 147 to 304 s each on 16 vCPUs (AMD EPYC, Intel Xeon)."]}